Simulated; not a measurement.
{"material": "amorphous SiO₂/largely crystalline HfO₂ with an oxide layer of 50% Sr and 50% Ta", "family": "dipole layers between amorphous silica and largely crystalline hafnia", "design": {"dopant": "Ta", "codopant": "Sr", "share": 50}, "added_cations_1e14_per_cm2": {"Sr": 3.63, "Ta": 3.63}, "method": "Learned potentials made this structure. NEP89 quenched the two films, and PET-MAD relaxed them, and then, with every mass set to 25 u, melted the middle of the stack at 5000 K, held it at 3200 K for 4.5 ps, cooled it to 1400 K in 9 ps and then to 100 K, and relaxed it. r²SCAN at 500 eV (PAW, Γ point, dipole correction) then relaxed it for up to 12 steps, towards 0.12 eV/Å. Atoms tagged 0 stayed where the potentials put them, and those tagged 2 moved as one body. The undoped stacks' and crystalline oxides' values were calculated beforehand in the DFT code, with the same PAW files. A threshold shift is the vacuum step of a blank, which is the same stack with a layer of HfO₂, less this stack's.", "check_against_measurements": "This method missed its check: for six elements, differences between mean shifts were 0.32 V off, where 0.25 was allowed and predicting no change gives 0.44. That supports a large change's direction, and not its size. The other quantities are unchecked. Measured with Sr alone, in other stacks: the most negative of five caps of unknown dose (Kirsch et al., Applied Physics Letters, 2008), whose shifts were 0.25 to 0.6 V in size (Sivasubramani et al., VLSI Symposium 2007).", "limits": "There is no silicon channel, gate metal or fixed charge, and the layer was put at the interface by hand. The potentials have no explicit long-range electrostatics. PET-MAD's energies favour large dipoles more than r²SCAN's do, so it probably exaggerates differences between layers. The slab's free faces can set its gap. The melt's height is fixed by an assumed volume for each oxide, which the added thickness mostly repeats.", "note": "This is one small glass. Its step scatters from glass to glass by 0.6 to 1.2 V, depending on the layer, so only the mean of many is a prediction. A state's shares are as the DFT code divides it among the atoms, and another division would give other shares.", "zero_of_the_shifts": "The blank only adds HfO₂ to HfO₂, which should shift nothing, yet its vacuum step lies 0.26 ± 0.05 V from that of the stack with no layer, for an unknown cause. So the zero of these shifts is unsure by about that much, and those from the blank were mostly more negative than the measured ones.", "threshold_shift_of_all_cells_V": {"mean": -0.627, "standard_error": 0.074, "cells": 128, "mean_from_the_stack_with_no_layer": -0.362}, "r2SCAN": {"vacuum_step_hafnia_less_silica_eV": 0.506, "slab_gap_eV": 3.386, "highest_filled_state_shares": {"O": 0.95, "Si": 0.0, "Hf": 0.05, "Ta": 0.0, "Sr": 0.0}, "lowest_empty_state_shares": {"O": 0.66, "Si": 0.32, "Hf": 0.0, "Ta": 0.0, "Sr": 0.01}, "threshold_shift_V": -2.209, "largest_force_left_eV_per_angstrom": 0.082, "dopants": {"Sr": {"effective_coordination_number": 5.35, "oxygen_bond_angstrom": 2.53, "share_of_its_oxygens_on_Si": 0.25, "share_of_its_oxygens_on_Hf": 0.5}, "Ta": {"effective_coordination_number": 4.67, "oxygen_bond_angstrom": 1.918, "share_of_its_oxygens_on_Si": 0.17, "share_of_its_oxygens_on_Hf": 0.56}}, "Si_O_Si_bridges": 45, "oxygens_on_one_Si": 6, "O_O_bonds": 0}, "structure_from_the_learned_potentials": {"cell_angstrom": [10.5, 10.5, 29.0], "elements": "O O O O O Si Si Si Si O Si Si O O O O O O O O Si Si O O Si Si O O O O Si O O Si Si O O Si O O Si Si Si Si O Si O O O O O O Si Si O O O Si O O O O O Si O O O O O Si O O Hf O Hf Hf Hf Hf O O O O O O O O O O O Hf O O O O O O O O O O O O O O Hf Hf Hf O O O O O Hf Hf Hf O O O O O Hf Hf Hf Hf Hf Hf O Hf O Hf Hf O O O O O Hf Hf O O Hf O O O Ta O O O O Ta O O O Sr O Sr O O O O Sr O Ta O Sr Ta", "tags": "0110100111100100111001010110001111000011111110111000011100000000001110012211112111212112212221211212122112122121212112121221222211221111212221121111111111111111111111", "positions_angstrom": [[1.5, 6.109, 8.382], [0.282, 2.654, 10.829], [0.642, 8.766, 11.711], [9.453, 1.032, 5.055], [8.426, 8.567, 11.789], [4.208, 8.184, 6.06], [9.647, 2.476, 5.85], [7.234, 8.045, 12.809], [2.007, 8.223, 10.973], [5.349, 0.199, 10.952], [7.172, 3.749, 9.232], [3.072, 6.487, 8.248], [7.533, 4.379, 7.751], [2.117, 6.687, 11.594], [8.498, 3.562, 5.436], [2.8, 2.696, 7.374], [2.337, 1.624, 9.687], [4.008, 1.535, 18.141], [5.86, 8.923, 12.639], [9.347, 2.106, 7.413], [7.524, 4.675, 6.165], [9.819, 7.818, 11.459], [7.769, 8.031, 7.493], [2.51, 4.089, 10.822], [6.704, 9.218, 7.523], [0.42, 7.278, 8.697], [7.719, 8.174, 14.313], [3.265, 4.152, 5.29], [8.193, 6.123, 5.78], [9.105, 8.671, 5.253], [1.883, 2.558, 10.948], [0.95, 8.468, 18.409], [9.184, 0.797, 9.571], [8.303, 2.36, 13.415], [9.963, 10.041, 5.566], [0.976, 9.902, 5.047], [5.645, 8.907, 6.338], [2.952, 1.328, 8.238], [6.407, 2.218, 9.36], [2.325, 1.927, 12.325], [5.914, 6.094, 11.158], [5.083, 9.024, 11.201], [9.298, 2.137, 10.542], [3.146, 5.548, 11.042], [6.433, 4.937, 10.105], [2.338, 2.895, 5.817], [8.575, 1.749, 11.916], [3.671, 6.308, 9.712], [4.561, 5.449, 11.863], [3.351, 7.867, 7.413], [0.69, 3.065, 5.685], [9.98, 10.101, 7.188], [4.397, 5.188, 5.928], [5.742, 0.675, 9.421], [6.109, 9.572, 9.015], [5.633, 7.603, 10.536], [5.934, 4.643, 5.725], [2.359, 10.478, 5.662], [3.961, 5.355, 7.496], [3.424, 9.337, 5.24], [2.252, 0.192, 7.294], [2.692, 1.472, 5.067], [4.458, 0.77, 8.502], [8.807, 7.499, 6.386], [10.143, 7.243, 7.25], [4.354, 6.725, 5.313], [1.538, 8.331, 9.385], [9.84, 7.198, 9.928], [8.593, 3.445, 9.904], [9.003, 0.622, 7.97], [7.481, 0.161, 7.54], [3.436, 8.966, 11.208], [3.965, 4.944, 23.525], [5.115, 3.192, 23.949], [8.034, 8.387, 19.834], [5.542, 3.212, 18.64], [0.141, 6.613, 18.764], [0.015, 10.271, 17.717], [10.365, 3.202, 23.953], [9.247, 10.023, 19.416], [4.326, 4.948, 18.036], [1.255, 1.227, 18.523], [2.673, 3.2, 23.9], [9.332, 6.641, 20.269], [5.436, 4.944, 22.135], [1.545, 3.3, 20.109], [8.868, 7.503, 17.985], [5.435, 8.445, 22.133], [10.362, 10.201, 23.948], [5.378, 10.243, 18.59], [7.92, 10.2, 23.899], [7.962, 8.449, 21.941], [5.436, 1.447, 22.13], [6.861, 3.154, 20.293], [2.67, 10.197, 23.896], [3.638, 3.593, 14.736], [5.261, 10.149, 16.511], [2.714, 1.452, 21.941], [6.868, 10.208, 20.331], [2.713, 8.451, 21.936], [1.946, 3.03, 16.767], [5.112, 10.196, 23.946], [5.11, 6.694, 23.948], [9.654, 4.836, 18.291], [5.708, 6.515, 18.464], [1.301, 10.202, 22.423], [2.779, 1.42, 19.837], [7.964, 4.948, 21.944], [10.361, 6.698, 23.949], [5.499, 2.912, 16.587], [7.918, 6.702, 23.899], [4.029, 6.888, 19.647], [6.554, 3.196, 22.424], [8.234, 1.339, 19.752], [1.304, 3.202, 22.425], [1.571, 10.195, 20.402], [6.795, 6.591, 20.236], [7.965, 1.451, 21.942], [6.685, 1.384, 18.423], [7.922, 3.2, 23.9], [2.973, 5.063, 19.698], [3.963, 8.445, 23.522], [9.213, 8.449, 23.527], [8.273, 4.799, 19.854], [6.55, 6.696, 22.424], [9.216, 4.948, 23.528], [2.669, 6.701, 23.892], [3.968, 1.446, 23.524], [1.563, 6.722, 20.306], [0.358, 3.127, 18.425], [6.552, 10.197, 22.423], [0.185, 8.451, 22.137], [4.05, 3.278, 20.005], [9.39, 3.017, 19.987], [9.286, 6.384, 15.505], [6.862, 4.817, 18.384], [9.217, 1.451, 23.528], [2.63, 8.576, 19.783], [0.186, 1.455, 22.137], [2.714, 4.946, 21.939], [1.299, 6.7, 22.42], [4.042, 10.245, 20.077], [3.49, 0.917, 15.086], [0.184, 4.95, 22.135], [8.116, 7.801, 16.205], [8.644, 4.012, 13.375], [1.641, 5.295, 18.166], [8.829, 9.578, 16.485], [9.293, 1.747, 14.501], [3.698, 2.458, 16.2], [6.401, 8.5, 18.592], [6.474, 7.026, 16.569], [3.56, 9.002, 17.966], [7.404, 1.158, 16.043], [0.818, 4.706, 14.366], [2.74, 5.623, 15.841], [9.422, 1.638, 17.794], [6.791, 2.125, 13.823], [6.958, 6.466, 12.366], [1.48, 10.168, 16.263], [1.112, 1.902, 14.446], [3.302, 8.044, 15.275], [9.729, 5.411, 13.953], [9.931, 6.576, 12.511], [4.633, 2.061, 12.983], [3.368, 9.603, 16.16]]}, "structure_after_r2SCAN": {"cell_angstrom": [10.5, 10.5, 29.0], "elements": "O O O O O Si Si Si Si O Si Si O O O O O O O O Si Si O O Si Si O O O O Si O O Si Si O O Si O O Si Si Si Si O Si O O O O O O Si Si O O O Si O O O O O Si O O O O O Si O O Hf O Hf Hf Hf Hf O O O O O O O O O O O Hf O O O O O O O O O O O O O O Hf Hf Hf O O O O O Hf Hf Hf O O O O O Hf Hf Hf Hf Hf Hf O Hf O Hf Hf O O O O O Hf Hf O O Hf O O O Ta O O O O Ta O O O Sr O Sr O O O O Sr O Ta O Sr Ta", "tags": "0110100111100100111001010110001111000011111110111000011100000000001110012211112111212112212221211212122112122121212112121221222211221111212221121111111111111111111111", "positions_angstrom": [[1.5, 6.109, 8.382], [0.277, 2.52, 10.998], [0.588, 8.576, 11.812], [9.453, 1.032, 5.055], [8.412, 8.329, 12.015], [4.208, 8.184, 6.06], [9.647, 2.476, 5.85], [7.171, 7.823, 12.997], [1.959, 8.113, 11.041], [5.318, 0.04, 10.962], [7.199, 3.681, 9.24], [3.072, 6.487, 8.248], [7.533, 4.379, 7.751], [2.077, 6.557, 11.574], [8.498, 3.562, 5.436], [2.8, 2.696, 7.374], [2.249, 1.572, 9.643], [4.085, 0.563, 18.071], [5.842, 8.786, 12.725], [9.347, 2.106, 7.413], [7.524, 4.675, 6.165], [9.784, 7.593, 11.567], [7.769, 8.031, 7.493], [2.44, 4.028, 10.716], [6.704, 9.218, 7.523], [0.392, 7.248, 8.736], [7.514, 7.864, 14.542], [3.265, 4.152, 5.29], [8.193, 6.123, 5.78], [9.105, 8.671, 5.253], [1.9, 2.486, 10.949], [1.124, 7.536, 18.392], [9.242, 0.747, 9.553], [8.328, 1.994, 13.442], [9.963, 10.041, 5.566], [0.976, 9.902, 5.047], [5.645, 8.907, 6.338], [2.952, 1.328, 8.238], [6.427, 2.135, 9.391], [2.492, 1.856, 12.261], [5.885, 5.975, 11.184], [5.056, 8.877, 11.293], [9.302, 2.042, 10.58], [3.114, 5.453, 10.997], [6.45, 4.856, 10.112], [2.338, 2.895, 5.817], [8.484, 1.566, 11.859], [3.659, 6.28, 9.708], [4.513, 5.325, 11.818], [3.351, 7.867, 7.413], [0.69, 3.065, 5.685], [9.98, 10.101, 7.188], [4.397, 5.188, 5.928], [5.719, 0.602, 9.455], [6.103, 9.528, 8.998], [5.627, 7.505, 10.576], [5.934, 4.643, 5.725], [2.359, 10.478, 5.662], [3.961, 5.355, 7.496], [3.424, 9.337, 5.24], [2.252, 0.192, 7.294], [2.692, 1.472, 5.067], [4.458, 0.77, 8.502], [8.807, 7.499, 6.386], [10.143, 7.243, 7.25], [4.354, 6.725, 5.313], [1.503, 8.297, 9.45], [9.808, 7.122, 9.961], [8.629, 3.356, 9.893], [9.003, 0.622, 7.97], [7.481, 0.161, 7.54], [3.401, 8.843, 11.322], [4.136, 4.002, 23.486], [5.286, 2.251, 23.91], [8.252, 7.47, 19.803], [5.702, 2.299, 18.613], [0.308, 5.692, 18.716], [0.169, 9.36, 17.749], [10.536, 2.26, 23.914], [9.444, 9.127, 19.464], [4.467, 4.019, 18.023], [1.35, 0.32, 18.574], [2.844, 2.258, 23.861], [9.503, 5.726, 20.222], [5.607, 4.002, 22.096], [1.712, 2.399, 20.076], [9.034, 6.603, 17.921], [5.606, 7.504, 22.094], [10.533, 9.26, 23.909], [5.57, 9.316, 18.512], [8.091, 9.258, 23.86], [8.133, 7.508, 21.902], [5.607, 0.505, 22.092], [7.027, 2.215, 20.248], [2.841, 9.255, 23.857], [3.638, 2.807, 14.86], [5.454, 9.284, 16.439], [2.885, 0.51, 21.902], [7.001, 9.221, 20.249], [2.884, 7.509, 21.897], [1.946, 2.088, 16.772], [5.283, 9.254, 23.907], [5.281, 5.752, 23.909], [9.794, 3.921, 18.263], [5.834, 5.587, 18.419], [1.472, 9.26, 22.384], [2.922, 0.465, 19.816], [8.134, 4.006, 21.905], [10.532, 5.757, 23.91], [5.572, 1.987, 16.567], [8.089, 5.761, 23.86], [4.2, 5.956, 19.629], [6.725, 2.254, 22.385], [8.387, 0.441, 19.721], [1.475, 2.261, 22.386], [1.754, 9.235, 20.358], [6.949, 5.766, 20.163], [8.136, 0.51, 21.904], [6.818, 0.474, 18.381], [8.093, 2.258, 23.861], [3.111, 4.12, 19.684], [4.134, 7.503, 23.483], [9.384, 7.507, 23.488], [8.438, 3.884, 19.83], [6.721, 5.754, 22.385], [9.387, 4.007, 23.489], [2.84, 5.759, 23.853], [4.139, 0.504, 23.485], [1.727, 5.774, 20.266], [0.486, 2.208, 18.414], [6.722, 9.256, 22.384], [0.356, 7.509, 22.098], [4.212, 2.316, 19.954], [9.54, 2.117, 20.002], [9.132, 5.928, 15.412], [6.996, 3.91, 18.383], [9.388, 0.509, 23.489], [2.812, 7.626, 19.732], [0.357, 0.513, 22.098], [2.885, 4.004, 21.9], [1.47, 5.758, 22.381], [4.212, 9.293, 19.978], [3.588, 0.101, 15.062], [0.355, 4.008, 22.096], [7.934, 7.166, 16.404], [8.636, 3.648, 13.431], [1.812, 4.399, 18.126], [8.932, 8.845, 16.611], [9.409, 1.312, 14.394], [3.748, 1.56, 16.264], [6.792, 7.645, 18.275], [6.403, 6.03, 16.489], [3.807, 7.971, 17.873], [7.598, 0.393, 15.977], [0.85, 4.334, 14.39], [3.009, 4.918, 15.896], [9.536, 0.762, 17.815], [6.859, 1.64, 13.9], [6.869, 6.289, 12.439], [1.698, 9.234, 16.366], [1.206, 1.742, 14.349], [3.453, 7.248, 15.112], [9.758, 5.044, 13.926], [9.922, 6.256, 12.48], [4.706, 1.387, 13.13], [3.542, 8.732, 16.112]]}, "run_times": ["melt and quench of 2 cells with the learned potential PET-MAD, 64 runs (166 atoms): 3,141 to 6,192 s each on 4 vCPUs (AMD EPYC).", "r²SCAN relaxation, 128 runs (166 atoms): 117 to 1,399 s each on 16 vCPUs (AMD EPYC, Intel Xeon).", "HSE06 single point, 4 runs (166 atoms): 472 to 750 s each on 16 vCPUs (AMD EPYC, Intel Xeon)."]}